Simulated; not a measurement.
{"formula": "SrBi2Nb2O9", "space_group": "Cmc2_1", "property": "relaxed structure and ground state", "method": {"name": "rVV10", "program": "VASP 6.6.1", "in_general": "The crystal is relaxed with density functional theory in VASP, a plane-wave PAW code, using rVV10, a nonlocal van der Waals functional, with spin. DFT starts from a learned potential's guess (PET-MAD or PET-OMat) where that lies near the starting structure, and from the starting structure too where the guess goes far. A few collinear magnetic orders are tried wherever a moment survives, and the relaxation keeps the starting symmetry unless such an order lowers it. All this is at 0 K, for perfectly ordered crystals, without zero-point energy, spin–orbit coupling or a Hubbard U. VASP gives the energies, forces and stresses, and our own optimiser moves the atoms and the cell, with the stress corrected for the finite cutoff.", "caveats": ["Spin–orbit coupling, which is left out, may narrow this gap. In our tests on 266 insulators with bismuth, pooled over methods from PBE and r²SCAN to hybrids and G₀W₀, it took 0.45 eV off the gap in the median, and up to 1.7."]}, "values": {"volume_Å3_per_atom": 14.2, "density_g_per_cm3": 6.98, "formation_energy_eV_per_atom": -2.499, "band_gap_eV": 2.43, "least_direct_gap_eV": 2.43, "magnetic_order": "none"}, "structure": {"cell": {"a": 25.167, "b": 5.614, "c": 5.629}, "sites": [["Sr", "4a", 0, 0.2477, 0], ["Bi", "8b", 0.1995, 0.2231, 0.058], ["Nb", "8b", 0.0842, 0.2515, 0.4916], ["O", "4a", 0, 0.3021, 0.4594], ["O", "8b", 0.0676, 0.0248, 0.7397], ["O", "8b", 0.0866, 0.4662, 0.186], ["O", "8b", 0.1574, 0.1813, 0.462], ["O", "8b", 0.2483, 0.4893, 0.2775]], "relaxed_in": "rVV10", "starting_structure": "a calculated one from the Materials Project", "before_relaxation": {"space_group": "Cmc2_1", "cell": {"a": 25.405, "b": 5.648, "c": 5.688}, "sites": [["Sr", "4a", 0, 0.2484, 0], ["Bi", "8b", 0.2003, 0.2138, 0.0822], ["Nb", "8b", 0.0827, 0.2513, 0.4919], ["O", "4a", 0, 0.3065, 0.4506], ["O", "8b", 0.0653, 0.0242, 0.7326], ["O", "8b", 0.0863, 0.471, 0.1856], ["O", "8b", 0.1551, 0.1689, 0.4544], ["O", "8b", 0.2493, 0.4784, 0.291]]}}, "notes_on_the_results": {"notes": ["Relaxed SrBi₂Nb₂O₉: space group Cmc2_1, 28 atoms in the primitive cell, 14.20 Å³ per atom, 6.98 g/cm³", "Neighbours: Sr has 10 O (8 at 2.54 to 2.71 and 2 at 3.06 to 3.10 Å) [2 more O at 3.23 Å]. Bi has 6 O at 2.23 to 2.57 Å. Nb has 6 O at 1.89 to 2.14 Å [NbO₆ octahedron, uneven bonds, angles 81 to 101°]. O1 has 2 Nb at 2.14 Å (162° apart) and 4 Sr (2 at 2.54 to 2.60 and 2 at 3.06 to 3.10 Å). O2 has 2 Nb at 1.93 and 2.14 Å (156° apart) and 2 Sr at 2.57 and 2.66 Å. O3 has 2 Nb at 1.93 and 2.10 Å (159° apart) and 1 Sr at 2.71 Å. O4 has 1 Nb at 1.89 Å and 2 Bi at 2.52 and 2.56 Å. O5 has 4 Bi at 2.23 to 2.57 Å. The shortest Sr–Nb distance is 3.48 Å, Bi–Bi 3.77 Å, Bi–Nb 3.79 Å, Sr–Sr 3.96 Å and Nb–Nb 3.96 Å.", "Formation energy: −2.499 eV per atom, from fcc Sr (space group Fm-3m), rhombohedral Bi (space group R-3m), bcc Nb (space group Im-3m) and O₂ molecules.", "Magnetism: no moments survive from a start with parallel spins.", "Band gap (rVV10): 2.43 eV, direct, at the zone-boundary point k = (1, 0, 0). The conduction bands are as low at Γ, to within 0.01 eV. Spin–orbit coupling, which is left out, may narrow this gap. In our tests on 266 insulators with bismuth, pooled over methods from PBE and r²SCAN to hybrids and G₀W₀, it took 0.45 eV off the gap in the median, and up to 1.7. Here k is in the reciprocal axes of the conventional cell."]}, "run_times": {"this_calculation": ["The learned potential PET-MAD, first guess at the structure, which DFT may not use (28 atoms): 14 s on 4 vCPUs (AMD EPYC).", "VASP, rVV10 single point, 2 runs (28 atoms): 5.3 min (60 k-points) and 10 min (20 k-points, spin-polarised, light settings) on 32 vCPUs.", "The learned potential PET-OMat, finite-difference Hessian to precondition DFT's relaxation (28 atoms): 13 s on 4 vCPUs (AMD EPYC).", "VASP, rVV10 relaxation (28 atoms, 20 k-points, 5 steps): 14 min on 32 vCPUs (AMD EPYC).", "VASP, rVV10 single point with band energies (28 atoms, 36 k-points, bands at 52 k-points): 9.1 min on 32 vCPUs (AMD EPYC).", "Together these used 20 vCPU-hours."]}}